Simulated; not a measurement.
{"formula": "Ca5Ga2Sb6", "space_group": "Pbam", "property": "surface energy and band edges", "of": {"face": "(0 1 0)", "terminations": ["Sb, with Sb at 0.11 Å and Ca at 1.17 Å beneath it as cut", "Sb, with Ga at 0.46 Å beneath it as cut"]}, "method": {"name": "r²SCAN+rVV10 on a slab, with HSE06 for the band edges that are marked so", "program": "dft", "known_error": "In our tests on ten faces, ionisation energies were on average 0.4 eV off in HSE06 and 0.8 in r²SCAN, and up to 1.1 and 1.7 too low (MgO), and seven faces' affinities 0.3 and 0.4 eV off on average, and up to 0.9 and 1.2; the surface energy is untested."}, "notes": ["The band edges given are the crystal's own.", "The surface stress is rough: in our test on one face of a metal, it went from 0.8 to 1.9 N/m with the mesh and the thickness.", "The cut breaks 11.2 Ca–Sb (3.16 to 3.36 Å) and 3.7 Ga–Sb (2.68 to 2.82 Å) bonds per nm², besides 3.7 Ca–Ga (3.52 Å) and 1.9 Ca–Ca (3.63 Å) contacts, for the two new faces together.", "The slab's two sides differ, so its energy and stress are their means, and any pair of numbers is in the order of the terminations.", "The slab is bare and stoichiometric. A learned potential (PET-OMat) chose its cut and starting positions, from which r²SCAN+rVV10 relaxed it, with its middle held. A reconstruction may have been missed.", "The remaining notes are on the crystal's structure and ground state.", "The ground state's band edges weren't searched for again with spin–orbit coupling, so its gap with that may be too wide. The ground state's two gaps alone don't show whether spin–orbit coupling has inverted the bands."], "caution": "Some of these results are doubtful; see the notes after them.", "structure": {"cell": {"a": 12.056, "b": 13.959, "c": 4.439}, "sites": [["Ca", "2a", 0, 0, 0], ["Ca", "4g", 0.0914, 0.2475, 0], ["Ca", "4g", 0.1726, 0.516, 0], ["Ga", "4h", 0.1704, 0.7113, 0.5], ["Sb", "4g", 0.1624, 0.8219, 0], ["Sb", "4h", 0.0242, 0.4002, 0.5], ["Sb", "4h", 0.1553, 0.0922, 0.5]], "relaxed_in": "r²SCAN+rVV10", "starting_structure": "a calculated one from the Materials Project", "slab": {"atoms": 52, "thickness_A": 27.9, "surface_cell": {"a": 4.44, "b": 12.06, "gamma": 90.0}}}, "values": {"mean_surface_energy_J_per_m2": 0.78, "ionisation_energy_eV": [3.9, 3.6], "electron_affinity_eV": [3.79, 3.49], "ionisation_energy_hse06_eV": [3.98, 3.68], "electron_affinity_hse06_eV": [3.61, 3.31], "work_function_eV": [3.97, 3.67], "mean_tensile_surface_stress_averaged_over_directions_N_per_m": 0.4, "outer_atoms_move_out_from_slab_middle_A": [{"Sb": -0.12}, {"Sb": 0.19}]}, "ground_state": {"method": "r²SCAN+rVV10", "program": "dft", "energy_above_hull_meV_per_atom": 0, "magnetic_order": "none"}, "notes_on_the_results": {"notes": ["Relaxing moves Ga atoms by up to 1.4 Å, so the values are of a face that has rearranged, and may no longer end as it was cut.", "The slab has no gap, because its faces have states of their own or charge passes between them. Moments or a larger reconstruction could open a gap and lower the energy.", "HSE06 was run on a mesh that is coarse for a slab with no gap, so its band edges are less sure.", "The surface stress isn't converged with thickness: a thinner slab gives 0.2 N/m.", "The values leave out spin–orbit coupling, which takes the crystal's gap from 0.11 to 0.07 eV, and can move both band edges. If it inverts the bands, the real face may have states that cross the gap.", "Another cut of this face gives 0.76 J/m².", "The remaining notes are on the crystal's structure and ground state.", "In r²SCAN+rVV10, a gap as narrow as this crystal's is often half the real one, or less."]}, "run_times": {"this_property": ["The learned potential PET-OMat, first guess at the structure, which DFT may not use (26 atoms): 10 s on 4 vCPUs (AMD EPYC).", "The learned potential PET-OMat, screening and relaxations of candidate slabs, 4 runs (at most 128 atoms): from 95 s (1 face) to 10 min (13 faces) on 16 vCPUs (AMD EPYC), summing to 17 min.", "r²SCAN+rVV10 relaxation in a fixed cell, 12 runs (cell with vacuum): from 29 s (26 atoms, 10 k-points, 6 steps) to 3.3 min (104 atoms, 15 k-points, 5 steps) on 16 vCPUs (AMD EPYC), summing to 20 min.", "r²SCAN+rVV10 single point, 19 runs: from 16 s (26 atoms, 10 k-points, cell with vacuum) to 4.3 min (104 atoms, 35 k-points, cell with vacuum) on 16 vCPUs (AMD EPYC), summing to 27 min.", "HSE06 single point with band energies (26 atoms, 12 k-points, bands at 3 k-points): 34 s on 32 vCPUs (AMD EPYC).", "HSE06 single point with band energies, 2 runs (26 atoms, 12 k-points): 60 s (bands at 6 k-points) and 79 s (bands at 7 k-points) on 32 vCPUs (AMD EPYC).", "r²SCAN+rVV10 single point with band energies, 3 runs: from 12 s (26 atoms, 24 k-points, bands at 1 k-point) to 4.2 min (52 atoms, 52 k-points, bands at 21 k-points, cell with vacuum) on 16 vCPUs (AMD EPYC), summing to 4.6 min.", "HSE06 single point, 4 runs (cell with vacuum): from 89 s (26 atoms, 10 k-points) to 10 min (52 atoms, 10 k-points) on 16 vCPUs (AMD EPYC), summing to 21 min.", "Together these used 25 vCPU-hours.", "These runs were for 4 cuts of its faces together."]}}